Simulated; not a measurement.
{"formula": "Sr4SiP4", "space_group": "P-43n", "property": "spin–orbit splittings at the band edges", "method": {"name": "r²SCAN with spin–orbit coupling", "program": "dft", "known_error": "In our tests on 11 semiconductors with no atom heavier than tellurium, r²SCAN's split-off energies were typically 5% under the measured ones (in Carrier and Wei, arXiv:cond-mat/0403409), while its gaps are usually too narrow, and its spin splittings have had only one test against measurement (Sakano et al., arXiv:1205.3005)."}, "notes": ["The bands, and so the gap, were made self-consistent with spin–orbit coupling, with no atom moved.", "The remaining notes are on the crystal's structure and ground state.", "The gap in r²SCAN+rVV10 is typically 20 to 30% too narrow, by our tests."], "values": {"r²SCAN_gap_without_the_coupling_eV": 1.63, "r²SCAN_gap_with_the_coupling_eV": 1.61, "valence_top_at": "Γ", "conduction_bottom_at": "Γ", "valence_spin_splitting_meV": 0, "conduction_spin_splitting_meV": 0, "conduction_spin_splitting_coefficient_α_eV_Å": "under 0.05"}, "structure": {"cell": {"a": 12.406}, "sites": [["Sr", "8e", 0.146, 0.146, 0.146], ["Sr", "24i", 0.0945, 0.3543, 0.8669], ["Si", "2a", 0, 0, 0], ["Si", "6c", 0.25, 0.5, 0], ["P", "8e", 0.3942, 0.3942, 0.3942], ["P", "24i", 0.1041, 0.3499, 0.6142]], "relaxed_in": "r²SCAN+rVV10", "starting_structure": "a calculated one from the Materials Project"}, "ground_state": {"method": "r²SCAN+rVV10", "program": "dft", "energy_above_hull_meV_per_atom": 0, "magnetic_order": "none"}, "notes_on_the_results": {"notes": ["Without the coupling, the valence edge at Γ is a threefold level. With it, the second pair of levels there lies under 1 meV lower than the first, and the third 49 meV lower. The closest fit to one threefold level has a split-off energy of 49 meV. That doesn't count as a value, since without the coupling another level lies only 32 meV beyond it, and may be among those pairs.", "Without the coupling, the conduction edge isn't a threefold level that lies clear of the other bands, so it gets no split-off energy.", "Spins at the valence edge: the band's two branches lie within 1 meV of each other. At Γ the level is fourfold, or nearly, so no one linear coefficient describes it.", "Spins at the conduction edge: the band's two branches lie within 1 meV of each other. Near Γ they have no splitting that is linear in k, or one with a coefficient under 0.05 eV Å."]}, "run_times": {"this_property": ["r²SCAN single point, 2 runs (72 atoms): 8 s (2×2×2 k-mesh) and 11 s (3×3×3 k-mesh) on 16 vCPUs (AMD EPYC).", "r²SCAN single point with band energies, 3 runs (72 atoms, 2×2×2 k-mesh): from 11 s (bands at 2 k-points) to 45 s (bands at 6 k-points) on 16 vCPUs, summing to 93 s.", "r²SCAN+SOC single point with band energies (72 atoms, 2×2×2 k-mesh, with a search for the band edges over many further k-points): 7.8 min on 16 vCPUs (AMD EPYC).", "Together these used 2.6 vCPU-hours."]}}